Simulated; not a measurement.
{"formula": "LiSrFeF6", "space_group": "P2_1/c", "property": "lattice thermal conductivity", "of": {"temperature_K": 600}, "method": {"name": "the phonons' Boltzmann equation with three-phonon, four-phonon and isotope scattering but none by spins, and wave-like tunnelling between branches, on forces from r²SCAN+U", "program": "The DFT code, phono3py 4.13 and FourPhonon 1.3, with our own scripts for the force constants", "known_error": "In our tests near 300 K, some in PBEsol, crystals that were too anharmonic for this method or had imaginary modes came out at 0.3 to 4 times the measured value."}, "notes": ["The crystal is taken as perfectly ordered, and any mixing of its elements on one kind of site, as in a solid solution, would usually lower the conductivity, and greatly if their masses differ widely.", "The forces are those of the antiferromagnetic state that was calculated, at 0 K. Heat that the spins carry is left out, and so is their scattering of phonons. That scattering would lower the lattice's part, above all where the spins are disordered. In our test at 300 K, MnF₂, MnO and MnTe, and NiO and Fe₂O₃ with a U, came out at 0.7 to 1.4 times their measured conductivities, but Cr₂O₃ at 3.4 times.", "An element's sites are numbered in the order in which the structure lists them.", "Wavevectors q are in the reciprocal axes of the conventional cell.", "The remaining notes are on the crystal's structure and ground state.", "In our tests on five chlorides and bromides, the gap in r²SCAN with a U was up to 1.5 eV too narrow. We have tested no fluoride, whose gap may be several eV too narrow.", "r²SCAN+U can choose the wrong magnetic order, or give one to a crystal that really has none."], "caution": "Some of these results are doubtful; see the notes after them.", "structure": {"cell": {"a": 5.306, "b": 8.696, "c": 10.228, "beta": 92.68}, "sites": [["Li", "4e", 0.2039, 0.0814, 0.2598], ["Sr", "4e", 0.2504, 0.7005, 0.5029], ["Fe", "4e", 0.2932, 0.0828, 0.7399], ["F", "4e", 0.0247, 0.0406, 0.8632], ["F", "4e", 0.11, 0.2331, 0.6393], ["F", "4e", 0.1293, 0.5861, 0.148], ["F", "4e", 0.3834, 0.2421, 0.3519], ["F", "4e", 0.4053, 0.5939, 0.8566], ["F", "4e", 0.5125, 0.5371, 0.363]], "relaxed_in": "r²SCAN+U (U = 2.5 eV on Fe)", "starting_structure": "a calculated one from the Materials Project"}, "values": {"conductivity_W_per_m_K": null}, "ground_state": {"method": "r²SCAN+U", "program": "dft", "energy_above_hull_meV_per_atom": 0, "magnetic_order": "antiferromagnetic", "kind_of_order_is_decided_in_this_method": false}, "notes_on_the_results": {"notes": ["The conductivity isn't settled, since in displacements as large as thermal motion's at 600 K the cubic forces are 30.4% of the harmonic ones, and we trust force constants of the lattice at rest only up to 30%. The fitted force constants give no imaginary phonon.", "Its phonons' widths are on average 16.9% of their frequencies, counting none as over 100%, where we trust this perturbation theory only up to 8%. Without four-phonon scattering, whose calculated rates are unsure once they are so high, the mean width would be 10.8%. The solution itself came to 1.09 W/(m K), as a mean over directions. That and the figures below may be far off, and count as no values. In our tests, crystals that were too anharmonic mostly came out at 0.4 to 0.9 times their measured conductivities, but CuI at 4 times. The force constants were fitted to the forces in 70 randomly displaced supercells, with Born charges found by perturbation theory with PBEsol+U, on the crystal as relaxed in that, with a U of 3.5 eV on Fe.", "By direction, the solution came to 1.21 W/(m K) along a, 1.09 along b and 0.96 along c.", "The heat capacity is 3.03 MJ/(m³ K). In displacements as large as classical thermal motion's, the cubic forces are 30% of the harmonic ones. The strongest bonds set that figure, which says little of a loosely held atom. Over all the modes, most of which carry little heat, the phonons' widths are on average 16.9% of their frequencies, and would be 10.8% without four-phonon scattering. Four-phonon collisions make 19% of the scattering of those that carry the heat.", "Half of the heat is carried by phonons below 46 cm⁻¹, and nine tenths below 126, in a spectrum that reaches 599. Half is carried by free paths of over 5.8 nm, in modes that hold 0.39% of the heat capacity. Half is carried by phonons that are faster than 2.8 km/s, and half by those that live longer than 1.9 ps. These medians follow whichever modes still carry the heat, so more scattering can raise them.", "By frequency, in steps of 50 cm⁻¹ from zero, the shares of the heat are 58, 28, 5, 1, 1, 1, 0 and 1%, with 4% above 400. By branch, counted from the lowest at each wavevector, the first 6 carry 25, 30, 17, 5, 2 and 2%, and the other 102 together 19%.", "These are the 8 modes with the largest shares of the heat on this mesh of 175 wavevectors, each with its number of equivalent wavevectors, its frequency, speed and lifetime, and their joint share: branch 2 at q = (0, 1/5, 0), ×2, 26 cm⁻¹, 3.3 km/s, 8.3 ps, 3.9%; branch 1 at q = (0, 1/5, 1/5), ×4, 24 cm⁻¹, 2.5 km/s, 8.2 ps, 3.6%; branch 3 at q = (0, 0, 1/5), ×2, 29 cm⁻¹, 4.4 km/s, 4.6 ps, 3.0%; branch 1 at q = (1/7, 0, 0), ×2, 26 cm⁻¹, 3.0 km/s, 6.5 ps, 3.0%; branch 1 at q = (1/7, 0, −1/5), ×2, 30 cm⁻¹, 3.1 km/s, 7.3 ps, 3.0%; branch 2 at q = (1/7, 1/5, 0), ×4, 40 cm⁻¹, 3.3 km/s, 3.4 ps, 3.0%; branch 2 at q = (0, 0, 1/5), ×2, 21 cm⁻¹, 3.3 km/s, 7.8 ps, 2.9%; branch 2 at q = (0, 1/5, 1/5), ×4, 29 cm⁻¹, 3.6 km/s, 3.1 ps, 2.9%. The modes nearest Γ also stand for the longer waves that the mesh misses, so their shares, and those of the lowest frequencies, depend on the mesh. The four-phonon rates are sampled at random, so the lifetime and share of a mode that is scattered mostly that way can be far off.", "It would be 10% higher without four-phonon scattering, the same with one isotope of each element, and the same by relaxation times, which treat every collision as resisting the flow. Tunnelling between modes gives 61% of it, or 0.66 W/(m K), which is left out of the shares of the heat above. Our own correction for the longest sound waves, which phono3py's mesh samples poorly, gives 7% of the conductivity. In grains of 100 nm, whose walls scatter every phonon, it is 1.05 W/(m K), or 96% as much. That includes 0.66 W/(m K) of tunnelling, which was calculated again with the walls' scattering added to the modes' widths. Of the heat in those grains, tunnelling aside, half is carried below 48 cm⁻¹ and nine tenths below 140, and the lowest three branches carry 70%. With tunnelling, the conductivity within such a grain is 1.16 W/(m K) along a, 1.06 along b and 0.92 along c. Tunnelling isn't calculated again for the mean values without four-phonon scattering and with one isotope of each element, but is held at 0.66 W/(m K).", "By the fitted force constants, the lowest optical mode at Γ is 68 cm⁻¹, with 50% of its kinetic energy on F (14% on F1), 24% on Fe and 23% on Sr; and the lowest mode of the waves that double the cell, at q = (0, 1/2, 0), is 41 cm⁻¹, with 49% of its kinetic energy on F, 29% on Sr and 20% on Fe. A mode can be low because its atoms are heavy, so these shares needn't show which atom is held most loosely.", "At 600 K its phonons are strongly damped. Heat then also shifts their frequencies, which is left out, and can change the value by a third or more.", "A separate calculation of its harmonic spectrum, by frozen waves, found no imaginary mode at its own wavevectors.", "The remaining notes are on the crystal's structure and ground state.", "The magnetic order is undecided, since the lowest states are too close to rank with confidence."]}, "run_times": {"this_property": ["Drawing of randomly displaced supercells: 5 s on 4 vCPUs (Intel Xeon).", "r²SCAN+U single point, 74 runs (spin-polarised): from 15 s (108 atoms, 4 k-points) to 2.5 min (180 atoms, 4 k-points) on 16 vCPUs, summing to 64 min.", "PBEsol+U single point (36 atoms, 24 k-points, spin-polarised): 27 s on 4 vCPUs (AMD EPYC).", "PBEsol+U single point (36 atoms, 90 k-points, spin-polarised): 53 s on 16 vCPUs (Intel Xeon).", "PBEsol+U relaxation (36 atoms, 24 k-points, spin-polarised, 4 steps): 14 s on 16 vCPUs (AMD EPYC).", "PBEsol+U single point with band energies, 2 runs (36 atoms, 90 k-points, spin-polarised): 36 s (bands at 37 k-points) and 77 s (bands at 76 k-points) on 16 vCPUs (AMD EPYC).", "PBEsol+U DFPT permittivity and Born charges with their ground state (36 atoms, 24 k-points, further k-points of its own for the field's response, spin-polarised): 42 s on 16 vCPUs (AMD EPYC).", "phono3py and FourPhonon, phonon Boltzmann transport with three-phonon scattering and randomly sampled four-phonon processes, after a fit of force constants to given forces (36 atoms, 175 three-phonon q-points): 15 min on 16 vCPUs (AMD EPYC).", "Together these used 22 vCPU-hours."]}}